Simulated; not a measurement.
{"formula": "NiPt", "space_group": "C2/m", "property": "relaxed structure and formation energy", "method": {"name": "r²SCAN", "program": "dft", "known_error": "On magnetic metals in our tests, it missed measured formation enthalpies by 0.08 eV per atom and volumes by 2% on average. Its competing phases and elements may have used one too. Put on one zero, their energies agreed within 0.13 meV per atom in nine of ten, but about one magnetic run in fifty ended in another state."}, "notes": ["A learned potential took the relaxation's first steps, and DFT finished it. No distortion of lower symmetry was looked for, except any that an order of spins or orbitals brings, so the crystal may be unstable against one.", "The values with spin–orbit coupling rest on a further run, with no atom moved and the spins started along c. All the others leave it out.", "The hull is built from a list of measured and predicted phases of these elements, in the same method. Most of those were relaxed by a learned potential and then loosely by DFT, which in a few left the potential's cell as it was.", "In our tests the cohesive energies of 22 transition metals missed by 0.4 eV per atom on average, and a compound carries its elements' errors in proportion.", "The states at the Fermi level are averaged over about 0.1 eV.", "The formation energy is relative to ferromagnetic fcc Ni and fcc Pt.", "r²SCAN can give a metal moments that are too large, or that the real one lacks, and can choose the wrong order."], "values": {"formation_energy_eV_per_atom": -0.097, "energy_above_hull_meV_per_atom": 35, "cohesive_energy_eV_per_atom": 5.26, "band_gap_eV": 0.0, "states_at_fermi_level_per_eV_per_atom": 0.97, "unenhanced_sommerfeld_coefficient_mJ_per_K2_per_mol_of_atoms": 2.29, "density_g_per_cm3": 16.04, "volume_Å3_per_atom": 13.13, "magnetic_order": "ferromagnetic", "kind_of_order_is_decided_in_this_method": true, "net_moment_μB_per_formula_unit": 1.26, "formation_energy_with_spin_orbit_eV_per_atom": -0.09, "band_gap_with_spin_orbit_eV": 0.0, "states_at_fermi_level_with_spin_orbit_per_eV_per_atom": 1.01, "dimensions_of_bonding": 3, "is_polar": false, "nearest_neighbours_Å": {"Ni–Ni": 2.57, "Ni–Pt": 2.58}, "neighbours": {"Ni": "5 Ni (2 at 2.57, 2 at 2.71 and 1 at 2.79 Å) and 7 Pt (2 at 2.58, 3 at 2.61 and 2 at 2.67 Å) [cuboctahedron]", "Pt": "7 Ni (2 at 2.58, 3 at 2.61 and 2 at 2.67 Å) and 5 Pt (3 at 2.71 and 2 at 2.76 Å) [cuboctahedron]"}, "lowest_mixture_of_other_formulas": [{"formula": "Ni4Pt3", "space_group": "Immm", "share_of_atoms": 0.636, "formation_energy_eV_per_atom": -0.113, "structure_is_from": "Alexandria"}, {"formula": "Ni3Pt5", "space_group": "P4/mmm", "share_of_atoms": 0.364, "formation_energy_eV_per_atom": -0.125, "structure_is_from": "Alexandria"}], "energy_above_that_mixture_meV_per_atom": 21}, "measured": ["Measured on Pt0.5Ni0.5 (alloy, disordered fcc, Fm-3m): Sommerfeld coefficient 12.81 mJ/(K²·mol of atoms) (polycrystal, disordered, low-temperature specific heat).", "Measured on Pt0.5Ni0.5 (alloy, disordered fcc, Fm-3m): band gap 0 eV (a metal, no gap).", "Measured on NiPt (P4/mmm): formation enthalpy -19 kJ/mol, or -0.096 eV/atom (298 K, calorimetry).", "Measured on NiPt (P4/mmm): formation enthalpy -19 kJ/mol (298 K, calorimetry).", "Measured on NiPt (P4/mmm): formation enthalpy -0.096 eV/atom (298 K, calorimetry).", "Measured on Ni0.5Pt0.5 (alloy, Fm-3m): saturation moment per atom 0.22 μB (average moment per atom).", "Measured on NiPt (disordered, Fm-3m): saturation moment per atom 0.25 μB (disordered, vibrating sample magnetometer)."], "structure": {"cell": {"a": 8.833, "b": 2.711, "c": 4.484, "beta": 101.89}, "sites": [["Ni", "4i", 0.1307, 0, 0.3702], ["Pt", "4i", 0.3803, 0, 0.146]], "relaxed_in": "r²SCAN", "before_relaxation": {"source": "a calculated one from the Alexandria database", "space_group": "C2/m", "cell": {"a": 8.928, "b": 2.721, "c": 4.535, "beta": 101.94}, "sites": [["Ni", "4i", 0.1307, 0, 0.3701], ["Pt", "4i", 0.3799, 0, 0.1453]]}}, "notes_on_the_results": {"notes": ["The crystal lies 35 meV per atom above another structure of this formula, one from the Materials Project in space group P4/mmm. That structure has a formation energy of −0.132 eV per atom and 13.1 Å³ per atom, and is listed with 2 atoms in its primitive cell. On its own mesh of k-points, that structure's gap is zero in r²SCAN. The Materials Project or the COD lists a sample in that space group."]}, "run_times": {"relaxation_and_ground_state": ["The learned potential PET-OMat, first guess at the structure, which DFT may not use (4 atoms): 9 s on 4 vCPUs (AMD EPYC).", "r²SCAN single point, 17 runs: from 7 s (4 atoms, 640 k-points, light settings) to 26 s (8 atoms, 320 k-points, spin-polarised, light settings) on 4 vCPUs (AMD EPYC), summing to 4.9 min.", "r²SCAN single point, 10 runs (8 atoms, spin-polarised): from 6 s (320 k-points, light settings) to 16 s (960 k-points) on 16 vCPUs (AMD EPYC), summing to 1.8 min.", "r²SCAN relaxation, 6 runs (spin-polarised): from 12 s (4 atoms, 768 k-points, 5 steps) to 42 s (4 atoms, 4,320 k-points, 6 steps) on 16 vCPUs (AMD EPYC), summing to 2.2 min.", "r²SCAN single point (4 atoms, 640 k-points, spin-polarised, light settings): 27 s on 4 vCPUs (AMD EPYC).", "r²SCAN single point with band energies, 2 runs (4 atoms, 4,320 k-points, bands at 574 k-points, spin-polarised): 27 to 31 s each on 16 vCPUs (AMD EPYC).", "r²SCAN single point with density of states (4 atoms, 3,087 k-points, spin-polarised): 28 s on 16 vCPUs (AMD EPYC).", "r²SCAN+SOC single point with density of states (4 atoms, 3,087 k-points): 4.1 min on 16 vCPUs (AMD EPYC).", "Together these used 2.9 vCPU-hours."]}}